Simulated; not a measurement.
{"formula": "NiRhPt2", "space_group": "I4/mmm", "property": "relaxed structure and formation energy", "method": {"name": "r²SCAN", "program": "dft", "known_error": "On magnetic metals in our tests, it missed measured formation enthalpies by 0.08 eV per atom and volumes by 2% on average. Its competing phases and elements may have used any of our builds. Put on one zero, their energies agreed within 0.13 meV per atom in nine of ten, but about one magnetic run in fifty ended in another state."}, "notes": ["A learned potential took the relaxation's first steps, and DFT finished it. No distortion of lower symmetry was looked for, except any that an order of spins or orbitals brings, so the crystal may be unstable against one.", "The values with spin–orbit coupling rest on a further run, with no atom moved and the spins started along c. All the others leave it out.", "The hull is built from a list of measured and predicted phases of these elements, in the same method. Most of those were relaxed by a learned potential and then loosely by DFT, which in a few left the potential's cell as it was.", "In our tests the cohesive energies of 22 transition metals missed by 0.4 eV per atom on average, and a compound carries its elements' errors in proportion.", "The states at the Fermi level are averaged over about 0.1 eV.", "The formation energy is relative to ferromagnetic fcc Ni, fcc Rh and fcc Pt.", "The magnetic orders were compared without spin–orbit coupling, which is strong on Rh, and can change which is lowest.", "r²SCAN can give a metal moments that are too large, or that the real one lacks, and can choose the wrong order."], "values": {"formation_energy_eV_per_atom": -0.069, "energy_above_hull_meV_per_atom": 24, "cohesive_energy_eV_per_atom": 5.43, "band_gap_eV": 0.0, "states_at_fermi_level_per_eV_per_atom": 1.14, "unenhanced_sommerfeld_coefficient_mJ_per_K2_per_mol_of_atoms": 2.68, "density_g_per_cm3": 16.43, "volume_Å3_per_atom": 13.94, "magnetic_order": "ferromagnetic", "kind_of_order_is_decided_in_this_method": true, "net_moment_μB_per_formula_unit": 2.5, "formation_energy_with_spin_orbit_eV_per_atom": -0.068, "band_gap_with_spin_orbit_eV": 0.0, "states_at_fermi_level_with_spin_orbit_per_eV_per_atom": 1.19, "dimensions_of_bonding": 3, "is_polar": false, "nearest_neighbours_Å": {"Ni–Rh": 2.7, "Pt–Pt": 2.7}, "neighbours": {"Ni": "4 Rh at 2.70 Å and 8 Pt at 2.70 Å [cuboctahedron]", "Rh": "4 Ni at 2.70 Å and 8 Pt at 2.70 Å [cuboctahedron]", "Pt": "4 Pt at 2.70 Å, 4 Ni at 2.70 Å and 4 Rh at 2.70 Å [cuboctahedron]"}, "shortest_distances_of_other_pairs_Å": {"Ni–Ni": 3.81, "Rh–Rh": 3.81}, "lowest_mixture_of_other_formulas": [{"formula": "NiPt2", "space_group": "I4/mmm", "share_of_atoms": 0.75, "formation_energy_eV_per_atom": -0.125, "structure_is_from": "Alexandria"}, {"formula": "Rh", "share_of_atoms": 0.25}], "energy_above_that_mixture_meV_per_atom": 24}, "structure": {"cell": {"a": 3.813, "c": 7.669}, "sites": [["Ni", "2a", 0, 0, 0], ["Rh", "2b", 0, 0, 0.5], ["Pt", "4d", 0, 0.5, 0.25]], "relaxed_in": "r²SCAN", "before_relaxation": {"source": "a calculated one from the Alexandria database", "space_group": "I4/mmm", "cell": {"a": 3.852, "c": 7.696}, "sites": [["Ni", "2a", 0, 0, 0], ["Rh", "2b", 0, 0, 0.5], ["Pt", "4d", 0, 0.5, 0.25]]}}, "notes_on_the_results": {"notes": ["Another structure of this formula, one built by analogy with a form of CoNiPt₂, in space group P4/mmm, lies 5 meV per atom below the crystal, which counts as a tie, and has nearly the same volume."]}, "run_times": {"relaxation_and_ground_state": ["The learned potential PET-OMat, first guess at the structure, which DFT may not use (4 atoms): 8 s on 4 vCPUs (Intel Xeon).", "r²SCAN single point, 13 runs: from 7 s (4 atoms, 147 k-points, spin-polarised) to 32 s (8 atoms, 400 k-points, spin-polarised, light settings) on 4 vCPUs, summing to 3.4 min.", "r²SCAN single point, 5 runs (spin-polarised): from 9 s (8 atoms, 432 k-points, light settings) to 32 s (8 atoms, 1,944 k-points) on 16 vCPUs (Intel Xeon), summing to 1.8 min.", "r²SCAN relaxation (4 atoms, 800 k-points, spin-polarised, 5 steps): 27 s on 4 vCPUs (Intel Xeon).", "r²SCAN relaxation, 3 runs (spin-polarised, 5 steps): from 6 s (8 atoms, 384 k-points) to 19 s (4 atoms, 3,888 k-points) on 16 vCPUs, summing to 42 s.", "r²SCAN single point with band energies (4 atoms, 3,888 k-points, bands at 301 k-points, spin-polarised): 15 s on 16 vCPUs (Intel Xeon).", "r²SCAN single point with density of states (4 atoms, 15×15×15 k-mesh, spin-polarised): 13 s on 16 vCPUs (Intel Xeon).", "r²SCAN+SOC single point with density of states (4 atoms, 15×15×15 k-mesh): 57 s on 16 vCPUs (Intel Xeon).", "Together these used 78 vCPU-minutes."]}}